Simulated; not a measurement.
{"formula": "MoSe2", "space_group": "R3m", "property": "pair of antisites", "of": {"defect": "Mo and Se on each other's sites", "charge": 0}, "method": {"name": "r²SCAN+rVV10 supercell, relaxed in a fixed cell", "program": "dft", "known_error": "It wasn't checked against measurement; in seven tests a larger cell changed it by up to 0.34 eV, and may change it by more where the two atoms aren't neighbours or leave their sites."}, "notes": ["Two nearby atoms of unlike elements, from among Mo and Se, were exchanged in a supercell of 75 atoms that repeats every 11.6 Å, and all atoms were relaxed in the fixed cell.", "Only the neutral defect was calculated, though in a crystal with a gap a charged one may cost less.", "An element's sites are numbered in the order in which the structure lists them."], "caution": "The crystal's structure or ground state is in some doubt; see the notes after the results.", "values": {"energy_to_exchange_two_nearby_atoms_eV": 8.01}, "structure": {"cell": {"a": 3.308, "c": 19.602}, "sites": [["Mo", "3a", 0, 0, 0], ["Se", "3a", 0, 0, 0.2489], ["Se", "3a", 0, 0, 0.4178]], "relaxed_in": "r²SCAN+rVV10", "starting_structure": "a calculated one from the Open Quantum Materials Database"}, "ground_state": {"method": "r²SCAN+rVV10", "program": "dft", "energy_above_hull_meV_per_atom": 0, "magnetic_order": "none"}, "notes_on_the_results": {"notes": ["The cheapest pair is Mo–Se1 (2.53 Å), whose exchange takes 8.01 eV.", "The mean distance to the atoms that were nearest to each site goes from 2.53 to 2.92 Å with Se on Mo's site (5 Se and 1 Mo, which end at 2.34 to 3.39 Å) and from 2.53 to 2.46 Å with Mo on Se1's site (1 Se and 2 Mo, which end at 2.34 to 2.52 Å). The distances that shorten by 0.4 Å or more, to under 3.6 Å, are 2 Mo–Se from 3.31 to 2.62 Å, 1 Mo–Mo from 4.16 to 3.45 Å, 1 Mo–Se from 3.75 to 3.10 Å and 2 Se–Se from 4.16 to 3.47 Å. Besides, 1 Se and 1 Mo move by 1.0 to 1.2 Å.", "The crystal's gap in r²SCAN+rVV10 is 1.00 eV, and the swap leaves 4.0 empty states in it, about 0.6 eV above the valence band.", "A learned potential (PET-OMat) finds that Mo–Se1 (2.53 Å) goes back, so DFT started that pair from the undistorted crystal. Also relaxed: Mo–Se2 (2.53 Å), 0.11 eV higher; Mo–Se1 (4.16 Å) from a pushed guess, 1.11 eV higher; Mo–Se2 (4.16 Å) from a pushed guess, 1.22 eV higher; Mo–Se1 (4.16 Å) from its first guess, 1.46 eV higher; Mo–Se2 (4.16 Å) from its first guess, 1.59 eV higher. The relaxation kept any symmetry that the pair has, which may be all that stops its atoms from going back.", "The remaining notes are on the crystal's structure and ground state.", "At its size, the gap in r²SCAN+rVV10 is typically 20 to 40% too narrow, by our tests, and can be under half the real one."]}, "run_times": {"this_property": ["The learned potential PET-OMat, relaxations of a supercell with an antisite pair, 2 runs (75 atoms, 2 defect positions): 34 to 40 s each on 16 vCPUs (AMD EPYC).", "r²SCAN+rVV10 relaxation in a fixed cell, 8 runs (75 atoms, 4 k-points): from 36 s (4 steps) to 75 s (13 steps) on 16 vCPUs (AMD EPYC), summing to 7.2 min.", "r²SCAN+rVV10 single point, 16 runs (75 atoms): from 37 s (4 k-points, spin-polarised) to 2.6 min (3×3×3 k-mesh) on 16 vCPUs (AMD EPYC), summing to 20 min.", "r²SCAN+rVV10 single point, 2 runs (3 atoms): 7 s (675 k-points) and 8 s (100 k-points) on 4 vCPUs.", "Together these used 7.6 vCPU-hours.", "Its runs, timed or not, include those on the perfect crystal."]}}